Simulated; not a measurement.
{"formula": "EuGa2Se4", "space_group": "Cccm", "property": "band gap", "method": {"name": "HSE06, without phonons or spin–orbit coupling", "program": "our DFT code", "known_error": "In our tests on three rock-salt chalcogenides of divalent europium, HSE06's gap was 1 to 1.5 eV narrower than the measured one, and we have no test on its other compounds."}, "notes": ["Whether the gap is direct is judged in the zone of the magnetic cell, which is twice as large as the crystal's primitive cell and folds its bands.", "With divalent europium this gap depends on the code: VASP's is usually about 0.3 eV narrower than our DFT code's.", "HSE06 with spin–orbit coupling isn't set up here for magnets.", "The remaining notes are on the crystal's structure and ground state.", "A real form can lie above another if it is made at high pressure or temperature. DFT can also misrank two forms, as r²SCAN puts rutile above anatase, and hcp Co above bcc.", "r²SCAN can make the volume of a compound of divalent Eu 5% too small.", "r²SCAN puts europium's filled 4f states too high, so the real gap may be much wider than r²SCAN's.", "r²SCAN+rVV10 can choose the wrong magnetic order, or give one to a crystal that really has none."], "caution": "The crystal's structure or ground state is in some doubt; see the notes after the results.", "structure": {"cell": {"a": 6.267, "b": 10.717, "c": 10.775}, "sites": [["Eu", "4a", 0, 0, 0.25], ["Ga", "8l", 0.0014, 0.2615, 0], ["Se", "8k", 0.25, 0.25, 0.1717], ["Se", "8l", 0.2337, 0.9213, 0]], "relaxed_in": "r²SCAN+rVV10", "starting_structure": "a calculated one from the Materials Project"}, "values": {"band_gap_eV": 1.89, "gap_type": "direct", "least_direct_gap_eV": 1.89, "band_gap_with_spin_orbit_eV": null}, "ground_state": {"method": "r²SCAN+rVV10", "program": "our DFT code", "energy_above_hull_meV_per_atom": 7, "band_gap_eV": 0.09, "magnetic_order": "antiferromagnetic", "kind_of_order_is_decided_in_this_method": false}, "notes_on_the_results": {"notes": ["The remaining notes are on the crystal's structure and ground state.", "The crystal lies 7 meV per atom above another structure of this formula, a measured one (COD 1537039) in space group Fddd.", "The magnetic order is undecided, since the lowest states are too close to rank with confidence."]}, "run_times": {"this_property": ["Our DFT code, HSE06 single point with band energies (28 atoms, 12 k-points, bands at 4 k-points, spin-polarised): 2.8 min on 32 vCPUs (AMD EPYC)."]}}